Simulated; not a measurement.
{"formula": "Mg3HgSe4", "space_group": "P-43m", "property": "point defect", "of": {"defect": "Hg vacancy"}, "method": {"name": "r²SCAN+rVV10 supercell at one k-point, searched from several starting structures in PBEsol, corrected for its size, and set against HSE06's band edges", "program": "VASP 6.6.1, with our DFT code for the band edges and the permittivity, and pydefect 0.10.1 for the correction"}, "notes": ["Charges from +4 to −2 were calculated, in a supercell of 48 atoms whose images lie 10.4 Å apart. There, at one mean-value k-point, away from Γ, VASP relaxed 40 defect structures with PBEsol, and then, with r²SCAN+rVV10, the best at each charge that the defect held. A relaxation stops, often at its first step in the second functional, once it is predicted to gain under 4 meV more in the first or 8 meV in the second, and that gain is counted. One that runs out of steps may have up to 50 meV left. The size correction (after Kumagai and Oba) uses a static permittivity of 9.2.", "The remaining notes are on the crystal's structure and ground state.", "The gap in r²SCAN+rVV10 is typically 20 to 30% too narrow, by our tests.", "With spin–orbit coupling a gap in r²SCAN+rVV10 is usually too narrow, so it needn't be nearer the real one than the gap without."], "caution": "Some of these results are doubtful; see the notes after them.", "structure": {"cell": {"a": 5.979}, "sites": [["Mg", "3c", 0, 0.5, 0.5], ["Hg", "1a", 0, 0, 0], ["Se", "4e", 0.2575, 0.2575, 0.2575]], "relaxed_in": "r²SCAN+rVV10", "starting_structure": "a calculated one, made by putting other elements into a structure from the Materials Project or the Crystallography Open Database and relaxing it with the learned potential PET-OMat"}, "values": {"stable_charges": null, "transition_levels": null, "formation_energy_with_fermi_level_at_valence_band_top_eV": null, "formation_energy_with_fermi_level_in_mid_gap_eV": null}, "ground_state": {"method": "r²SCAN+rVV10", "program": "our DFT code", "energy_above_hull_meV_per_atom": 31, "magnetic_order": "none"}, "notes_on_the_results": {"notes": ["The band edges are HSE06's, by our DFT code, 2.3 eV apart. Aligned by the mean electrostatic potential, HSE06's valence-band top lies 0.31 eV below r²SCAN+rVV10's, and its conduction-band bottom 0.19 eV above r²SCAN+rVV10's, whose gap is 1.83 eV with the supercell's settings. These values leave out spin–orbit coupling, which narrows the ground state's gap by 0.12 eV. Unless it is said below, a deep level stays put while those edges move, so its depth changes by that edge's shift.", "The defect's levels aren't settled, since at a charge of +4 the whole cell rearranged. Started from the same rearrangement, the perfect supercell gains nothing that matters in PBEsol, so the rearrangement is the defect's own, and reaches too far for this cell.", "The study goes on without counting those runs of the defect, so none of the numbers below is settled. As the Fermi level rises through the gap, the defect's charge goes from +2 to −1, then −2. (+2/−1) isn't settled: at a charge of 0, a further hole may well be held like the one before it, but this method can't show by how much. The charge of +2 may not be stable at all, since the state at a charge of 0 may lie lower. (−1/−2) lies 1.51 eV above the valence-band top and 0.82 eV below the conduction-band bottom: its hole traps itself on a single Se (one with 3 Mg neighbours). That comes from the closed shell's own orbital, counted from the band edge, which avoids the self-interaction that spreads such a carrier. This level moves with that edge, so HSE06's shift is no part of its depth.", "At a charge of −2, its 4 nearest Se (at first 2.67 Å away) move about 0.2 Å inwards. At a charge of +2, one Se atom nearby moves 3.4 Å, into the empty site, and then has 3 Se at 2.60 Å. At a charge of −1 the defect has the trapped hole. 74% of its orbital is on one Se. The Se's 3 bonds to Mg, of 2.50 Å, lengthen by 0.11 Å. The Se moves 0.31 Å relative to those neighbours.", "Formation energy, not settled: 2.09 eV with the Fermi level in mid-gap (1.30 eV at the valence-band top and 0.10 eV at the conduction-band bottom), under the conditions of growth that favour the defect most, with a chemical potential, counted from the element at 0 K, of −0.44 eV for Hg, in equilibrium with solid HgSe from the Materials Project, solid MgSe from the Materials Project and solid MgSe₂ from the Materials Project. Under the conditions that favour it least, it costs 0.44 eV more. These energies put the crystal 31 meV per atom above its competing phases of other formulas, so it is taken as level with them, which narrows the chemical potentials' range or fixes them.", "At a charge of −1 the defect can capture an electron from the conduction-band bottom, which frees 0.82 eV. Its luminescence isn't settled, since its levels aren't, so these numbers are only for information. The atoms then move, by 4.1 amu^½ Å in mass-weighted distance, and give 0.48 eV to phonons, so the emission peaks at 0.35 eV. Of that relaxation, 0.14 eV is the correction for the cell's size, mostly for the ions' polarisation beyond it. The motion and its forces are only those within the cell. By the forces that set off that motion, the phonons' mean energy is 28 meV, and so the Huang–Rhys factor is 17. That makes the band 0.27 eV wide at half its height in the cold, and 0.39 eV at 300 K. The two states' parabolas cross 0.06 eV up, which is the classical barrier to capture without light. Any error in HSE06's gap passes into these energies.", "At a charge of +4 at least one starting structure didn't settle, or rearranged the whole cell, and is left out. At a charge of 0 or above, the vacancy's holes can bond the anions around it in many ways. So further starting structures brought those anions together, or moved one towards the empty site. The most promising new structures, if any, were also relaxed in r²SCAN+rVV10, and count where it finds them clearly lower. A still lower one isn't ruled out.", "These further numbers aren't settled. A state at a charge of 0 isn't counted, since this method can't put a further, loosely held hole on the same footing as the trapped first one. Another state at a charge of +4 isn't counted, since the whole cell rearranged. If they are counted, then by r²SCAN+rVV10's own states, at +4, +3, +2, +1, 0, −1 and −2, without the trapped one, the metastable (0/−1) lies 0.71 eV above the valence-band top, (+2/−1) lies 0.76 eV above the valence-band top and the uncounted state at a charge of +4 misses being stable by 0.37 eV.", "At a charge of +2 it has in effect become Se on Hg's site beside a vacancy of Se. No barrier to that change was calculated, so a plain vacancy may persist, with other levels. Only the nearest neighbours are listed, so longer bonds may be left out.", "Another form of this crystal is 1 meV per atom lower, so this one may be unstable to a distortion that this supercell can't hold."], "on_the_method": {"known_error": "This sort of defect wasn't checked systematically, but donors' levels deeper than 0.1 eV were 0.4 eV from measured ones on average, and anion vacancies' 0.6 eV; formation energies were 0.5 eV off for Schottky and Frenkel pairs, nearly all in halides, and a like calculation of neutral oxygen vacancies was 0.8 eV off."}}, "run_times": {"this_property": ["Our DFT code, r²SCAN single point, 2 runs (8 atoms): 7 s (54 k-points) and 8 s (256 k-points) on 4 vCPUs.", "Our DFT code, r²SCAN single point with band energies, 2 runs (8 atoms, 54 k-points): 6 s (bands at 2 k-points) and 9 s (bands at 19 k-points) on 4 vCPUs.", "Our DFT code, HSE06 single point (8 atoms, 54 k-points): 16 s on 16 vCPUs (AMD EPYC).", "Our DFT code, r²SCAN single point with band energies (8 atoms, 5×5×5 k-mesh, bands at 4 k-points): 8 s on 4 vCPUs (Intel Xeon 6975P-C).", "Our DFT code, r²SCAN DFPT Γ-point phonons, permittivity and Born charges with their ground state (8 atoms, 5×5×5 k-mesh, further k-points of its own for the field's response): 93 s on 4 vCPUs (Intel Xeon 6975P-C).", "pydefect, finite-size charge corrections, 48 runs: 2 to 4 s each on 4 vCPUs (AMD EPYC), summing to 2.2 min.", "Its runs, timed or not, include those on the perfect crystal, and any on an element, but not those behind its hull of competing phases."]}}